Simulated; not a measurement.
{"material": "amorphous SiO₂/largely crystalline HfO₂ with an oxide layer of Ag, at 10.9×10¹⁴ cations/cm²", "family": "thinner and thicker dipole layers between amorphous silica and largely crystalline hafnia", "design": {"dopant": "Ag", "codopant": null, "share": 50, "cations": 12}, "added_cations_1e14_per_cm2": {"Ag": 10.88}, "method": "Learned potentials made this structure. NEP89 quenched the two films, and PET-MAD relaxed them, and then, with every mass set to 25 u, melted the middle of the stack at 5000 K, held it at 3200 K for 4.5 ps, cooled it to 1400 K in 9 ps and then to 100 K, and relaxed it. r²SCAN at 500 eV (PAW, Γ point, dipole correction) then relaxed it for up to 12 steps, towards 0.12 eV/Å. Atoms tagged 0 stayed where the potentials put them, and those tagged 2 moved as one body. The undoped stacks' and crystalline oxides' values were calculated beforehand in the DFT code, with the same PAW files. A threshold shift is the vacuum step of a blank, which is the same stack with a layer of HfO₂, less this stack's. The blank's layer has as many cations as this one. What HSE06 adds to the blank is taken from a blank with eight. No cell was tested for whether bonds still join the silica to the hafnia.", "check_against_measurements": "At this dose the method failed its check. With La, Al and Y, mean shifts from the blank were 0.37 V off, where predicting no shift gives 0.29, though the three came out in the measured order. From the stack with no layer, which wasn't the check's zero, they were 0.20 V off. The measured values were interpolated or scaled from other doses, and the other elements and quantities are unchecked at this one. No measured shift was compared for Ag.", "limits": "There is no silicon channel, gate metal or fixed charge, and the layer was put at the interface by hand. The potentials have no explicit long-range electrostatics. PET-MAD's energies favour large dipoles more than r²SCAN's do, so it probably exaggerates differences between layers. The slab's free faces can set its gap. The melt's height is fixed by an assumed volume for each oxide, which the added thickness mostly repeats.", "note": "This is one small glass. Its step scatters from glass to glass by 0.6 to 1.2 V, depending on the layer, so only the mean of many is a prediction. A state's shares are as the DFT code divides it among the atoms, and another division would give other shares.", "zero_of_the_shifts": "The blank only adds HfO₂ to HfO₂, which should shift nothing, yet its vacuum step lies 0.41 ± 0.05 V from that of the stack with no layer, for an unknown cause. So the zero of these shifts is unsure by about that much, and those from the blank were mostly more negative than the measured ones.", "threshold_shift_of_all_cells_V": {"mean": -1.134, "standard_error": 0.082, "cells": 111, "mean_from_the_stack_with_no_layer": -0.73}, "left_out_of_the_mean_because": "the gap was under 0.2 eV", "r2SCAN": {"vacuum_step_hafnia_less_silica_eV": -2.317, "slab_gap_eV": 0.188, "highest_filled_state_shares": {"O": 0.48, "Si": 0.03, "Hf": 0.0, "Ag": 0.49}, "lowest_empty_state_shares": {"O": 0.33, "Si": 0.01, "Hf": 0.03, "Ag": 0.63}, "threshold_shift_V": 1.269, "largest_force_left_eV_per_angstrom": 0.154, "dopants": {"Ag": {"effective_coordination_number": 2.81, "oxygen_bond_angstrom": 2.264, "share_of_its_oxygens_on_Si": 0.58, "share_of_its_oxygens_on_Hf": 0.42}}, "Si_O_Si_bridges": 45, "oxygens_on_one_Si": 7, "O_O_bonds": 0}, "structure_from_the_learned_potentials": {"cell_angstrom": [10.5, 10.5, 29.0], "elements": "O O Si O O Si O O O O Si Si O Si O O Si Si Si O Si O O O Si Si O O O O Si Si O O O O Si O O O O O Si O Si Si O Si O O O O Si O O O O O O O O Si O Si Si Si O O Si O O O O O Hf O O O O O O Hf Hf Hf Hf O Hf Hf O O O O O O O Hf O Hf O O O O O O Hf O Hf Hf O O Hf O Hf O O O O O Hf Hf Hf O O Hf O O O Hf O O O Hf Hf O O Hf O O O O Hf Hf O O O O Ag Ag Ag Ag O Ag O Ag Ag Ag Ag Ag O Ag O Ag", "tags": "100111001101111001110010100101000110100000010100001100010110011111110101211221212111122111112222212112211222112221221111111122221112212212112222111111111111111111", "positions_angstrom": [[9.044, 6.53, 10.459], [4.109, 6.675, 7.216], [1.584, 4.051, 7.739], [6.842, 2.549, 13.277], [8.129, 9.438, 14.55], [2.072, 4.93, 10.808], [2.352, 7.379, 5.463], [8.678, 5.124, 7.356], [3.64, 5.59, 10.185], [8.902, 3.879, 9.484], [1.629, 8.667, 6.183], [7.599, 9.18, 13.044], [1.957, 8.787, 12.874], [1.444, 8.978, 9.337], [5.253, 0.739, 14.551], [1.655, 8.47, 7.81], [7.398, 9.168, 8.272], [2.556, 7.662, 11.904], [8.301, 3.329, 13.237], [1.988, 6.175, 11.945], [3.836, 0.393, 6.041], [2.869, 3.189, 7.271], [4.166, 7.72, 12.27], [0.127, 3.354, 7.575], [5.482, 6.78, 12.63], [7.943, 5.652, 5.992], [7.91, 9.407, 5.172], [10.453, 8.753, 9.916], [6.96, 10.434, 7.352], [4.641, 10.29, 10.042], [5.672, 6.67, 7.636], [6.789, 10.482, 5.731], [5.194, 10.15, 5.491], [1.988, 10.494, 9.328], [6.787, 10.498, 12.505], [5.534, 3.272, 6.397], [9.07, 8.184, 10.553], [0.074, 8.82, 5.695], [6.182, 8.06, 8.331], [6.534, 6.389, 6.304], [7.602, 4.289, 5.12], [2.514, 9.981, 5.789], [3.943, 3.288, 6.042], [3.423, 2.048, 9.826], [9.007, 8.393, 5.898], [5.897, 1.228, 13.132], [3.984, 0.674, 7.646], [2.973, 6.073, 6.21], [8.116, 2.613, 7.023], [3.692, 1.853, 5.287], [2.788, 3.644, 11.7], [1.739, 4.403, 9.288], [9.042, 3.619, 7.871], [3.614, 4.779, 5.388], [7.008, 1.477, 5.087], [5.984, 6.138, 11.205], [8.846, 6.849, 5.345], [2.392, 8.124, 10.337], [0.358, 4.635, 11.196], [8.65, 8.45, 7.496], [5.913, 5.393, 8.604], [3.545, 0.558, 9.212], [8.389, 4.356, 11.973], [9.328, 4.884, 10.742], [4.06, 2.744, 11.114], [5.194, 5.188, 10.11], [8.846, 8.691, 12.09], [5.318, 3.656, 10.621], [7.038, 2.917, 5.857], [7.904, 9.105, 9.801], [1.665, 5.462, 6.961], [4.609, 1.718, 12.238], [0.464, 6.056, 23.907], [1.147, 4.46, 18.211], [2.695, 4.348, 19.682], [8.104, 7.797, 21.898], [5.384, 0.802, 22.093], [4.283, 4.363, 18.314], [8.148, 2.546, 23.852], [3.667, 9.534, 20.203], [0.458, 2.556, 23.912], [2.77, 7.69, 19.751], [0.075, 6.189, 18.472], [5.358, 2.505, 18.37], [5.292, 6.228, 18.363], [0.457, 9.559, 23.913], [6.856, 4.297, 23.48], [7.833, 7.666, 19.781], [6.143, 8.081, 18.939], [9.021, 3.895, 18.07], [6.874, 5.732, 19.572], [4.123, 6.146, 20.235], [8.104, 4.295, 21.894], [8.148, 9.542, 23.858], [5.383, 4.302, 22.09], [1.606, 7.807, 23.484], [0.134, 0.804, 22.096], [0.232, 2.515, 18.315], [2.854, 7.813, 21.897], [4.127, 2.555, 20.242], [1.639, 2.6, 19.804], [8.104, 0.794, 21.9], [5.383, 7.805, 22.092], [9.346, 2.511, 20.273], [2.866, 0.9, 19.743], [0.131, 7.807, 22.097], [4.268, 2.553, 22.379], [6.854, 7.798, 23.483], [9.237, 0.932, 18.167], [6.782, 2.731, 19.836], [1.604, 0.807, 23.487], [8.153, 6.041, 23.853], [9.519, 2.551, 22.381], [0.963, 2.023, 16.639], [5.707, 2.55, 23.907], [2.9, 9.558, 23.857], [5.147, 5.852, 13.869], [10.5, 9.626, 16.306], [8.118, 4.194, 19.852], [10.238, 9.576, 18.209], [7.992, 4.742, 16.44], [9.06, 7.838, 18.274], [1.161, 0.215, 19.012], [7.976, 0.952, 19.711], [2.855, 4.305, 21.894], [2.905, 6.057, 23.848], [2.902, 2.56, 23.856], [9.521, 6.051, 22.381], [1.11, 7.986, 18.515], [9.472, 2.225, 13.271], [9.626, 5.956, 16.642], [9.517, 9.554, 22.384], [6.853, 0.797, 23.484], [3.837, 1.218, 17.985], [5.711, 6.051, 23.904], [4.272, 6.054, 22.375], [9.344, 5.994, 20.16], [0.133, 4.302, 22.096], [1.587, 6.052, 20.043], [6.514, 6.084, 16.752], [1.609, 4.304, 23.482], [4.267, 9.554, 22.382], [5.706, 9.55, 23.91], [2.854, 0.811, 21.9], [6.5, 3.285, 16.908], [8.283, 4.225, 14.598], [10.05, 1.192, 15.105], [4.987, 9.59, 17.572], [7.065, 0.22, 16.101], [5.453, 4.002, 14.988], [6.494, 0.673, 18.406], [0.948, 2.783, 12.703], [6.576, 7.901, 13.096], [2.792, 8.537, 16.317], [3.78, 9.713, 13.938], [8.89, 7.722, 15.608], [4.717, 8.186, 9.974], [2.697, 0.87, 15.915], [8.864, 9.582, 20.146], [0.848, 9.144, 14.535], [3.652, 7.336, 17.941], [5.39, 7.668, 15.42]]}, "structure_after_r2SCAN": {"cell_angstrom": [10.5, 10.5, 29.0], "elements": "O O Si O O Si O O O O Si Si O Si O O Si Si Si O Si O O O Si Si O O O O Si Si O O O O Si O O O O O Si O Si Si O Si O O O O Si O O O O O O O O Si O Si Si Si O O Si O O O O O Hf O O O O O O Hf Hf Hf Hf O Hf Hf O O O O O O O Hf O Hf O O O O O O Hf O Hf Hf O O Hf O Hf O O O O O Hf Hf Hf O O Hf O O O Hf O O O Hf Hf O O Hf O O O O Hf Hf O O O O Ag Ag Ag Ag O Ag O Ag Ag Ag Ag Ag O Ag O Ag", "tags": "100111001101111001110010100101000110100000010100001100010110011111110101211221212111122111112222212112211222112221221111111122221112212212112222111111111111111111", "positions_angstrom": [[9.068, 6.55, 10.47], [4.109, 6.675, 7.216], [1.584, 4.051, 7.739], [6.899, 2.683, 13.402], [8.101, 9.381, 14.476], [2.076, 4.933, 10.798], [2.352, 7.379, 5.463], [8.678, 5.124, 7.356], [3.64, 5.586, 10.212], [8.899, 3.885, 9.477], [1.629, 8.667, 6.183], [7.657, 9.316, 12.912], [1.904, 8.897, 12.612], [1.481, 8.984, 9.32], [5.284, 0.77, 14.493], [1.655, 8.47, 7.81], [7.398, 9.168, 8.272], [2.543, 7.651, 11.812], [8.416, 3.318, 13.175], [1.923, 6.19, 11.913], [3.836, 0.393, 6.041], [2.869, 3.189, 7.271], [4.091, 7.649, 12.346], [0.127, 3.354, 7.575], [5.528, 6.89, 12.593], [7.943, 5.652, 5.992], [7.91, 9.407, 5.172], [10.491, 8.767, 9.9], [6.96, 10.434, 7.352], [4.646, 10.353, 10.12], [5.672, 6.67, 7.636], [6.789, 10.482, 5.731], [5.194, 10.15, 5.491], [2.017, 10.499, 9.356], [6.951, 10.722, 12.485], [5.534, 3.272, 6.397], [9.114, 8.206, 10.527], [0.074, 8.82, 5.695], [6.182, 8.06, 8.331], [6.534, 6.389, 6.304], [7.602, 4.289, 5.12], [2.514, 9.981, 5.789], [3.943, 3.288, 6.042], [3.418, 2.077, 9.811], [9.007, 8.393, 5.898], [5.978, 1.36, 13.131], [3.984, 0.674, 7.646], [2.973, 6.073, 6.21], [8.116, 2.613, 7.023], [3.692, 1.853, 5.287], [2.808, 3.653, 11.684], [1.746, 4.416, 9.282], [9.042, 3.619, 7.871], [3.614, 4.779, 5.388], [7.008, 1.477, 5.087], [5.978, 6.148, 11.21], [8.846, 6.849, 5.345], [2.446, 8.06, 10.238], [0.356, 4.607, 11.176], [8.65, 8.45, 7.496], [5.913, 5.393, 8.604], [3.574, 0.57, 9.225], [8.389, 4.338, 11.921], [9.339, 4.895, 10.712], [4.087, 2.776, 11.074], [5.197, 5.209, 10.104], [8.936, 8.784, 12.053], [5.349, 3.675, 10.597], [7.038, 2.917, 5.857], [7.923, 9.108, 9.798], [1.665, 5.462, 6.961], [4.678, 1.805, 12.239], [1.028, 6.295, 23.672], [1.785, 4.693, 17.935], [3.266, 4.576, 19.45], [8.669, 8.036, 21.664], [5.948, 1.041, 21.859], [4.833, 4.6, 18.099], [8.713, 2.785, 23.618], [4.361, 9.741, 20.016], [1.023, 2.795, 23.677], [3.295, 7.97, 19.481], [0.631, 6.375, 18.201], [5.939, 2.736, 18.228], [5.848, 6.48, 18.142], [1.021, 9.798, 23.679], [7.421, 4.536, 23.245], [8.409, 7.874, 19.559], [6.735, 8.315, 18.722], [9.631, 4.199, 17.868], [7.405, 5.959, 19.368], [4.647, 6.416, 19.979], [8.669, 4.534, 21.66], [8.713, 9.782, 23.624], [5.948, 4.541, 21.855], [2.171, 8.046, 23.25], [0.698, 1.043, 21.861], [0.802, 2.843, 18.039], [3.419, 8.052, 21.663], [4.682, 2.812, 20.021], [2.209, 2.752, 19.472], [8.669, 1.033, 21.665], [5.948, 8.044, 21.857], [9.94, 2.795, 20.045], [3.454, 1.059, 19.522], [0.696, 8.046, 21.863], [4.833, 2.792, 22.144], [7.419, 8.037, 23.248], [9.982, 1.177, 18.045], [7.363, 2.925, 19.683], [2.169, 1.046, 23.253], [8.718, 6.28, 23.618], [10.084, 2.79, 22.147], [1.622, 2.134, 16.454], [6.272, 2.789, 23.672], [3.464, 9.797, 23.623], [5.471, 6.109, 13.969], [10.764, 9.896, 16.102], [8.656, 4.436, 19.632], [10.816, 9.732, 18.006], [8.536, 4.997, 16.235], [9.635, 8.004, 18.053], [1.902, 0.032, 18.931], [8.624, 1.201, 19.493], [3.42, 4.544, 21.659], [3.469, 6.296, 23.614], [3.466, 2.799, 23.621], [10.086, 6.29, 22.146], [1.69, 8.096, 18.101], [9.479, 2.106, 13.148], [10.227, 6.138, 16.349], [10.082, 9.793, 22.15], [7.418, 1.036, 23.25], [4.48, 1.387, 17.807], [6.276, 6.29, 23.669], [4.836, 6.293, 22.141], [9.901, 6.205, 19.942], [0.698, 4.541, 21.861], [2.144, 6.293, 19.78], [7.079, 6.34, 16.56], [2.174, 4.544, 23.248], [4.832, 9.793, 22.148], [6.271, 9.789, 23.676], [3.419, 1.05, 21.666], [7.104, 3.607, 16.863], [8.685, 4.254, 14.476], [10.699, 1.761, 14.887], [5.468, 9.816, 17.469], [7.745, 0.163, 16.155], [5.768, 4.259, 15.046], [7.189, 0.948, 18.125], [0.941, 2.555, 12.316], [6.523, 8.168, 12.765], [3.289, 8.826, 15.988], [3.745, 9.975, 13.433], [9.389, 7.837, 15.315], [4.809, 8.24, 10.05], [3.418, 1.396, 15.515], [9.442, 9.796, 19.895], [1.114, 9.362, 14.386], [4.267, 7.684, 17.694], [6.09, 8.016, 15.298]]}, "run_times": ["melt and quench of 2 cells with the learned potential PET-MAD, 64 runs (162 atoms): 2,714 to 6,648 s each on 4 vCPUs (AMD EPYC, Intel Xeon).", "r²SCAN relaxation, 126 runs (162 atoms): 126 to 1,139 s each on 16 vCPUs (AMD EPYC, Intel Xeon).", "HSE06 single point, 3 runs (162 atoms): 479 to 527 s each on 16 vCPUs (AMD EPYC)."]}